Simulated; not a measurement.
{"formula": "SiC", "space_group": "R3m", "property": "point defect", "of": {"defect": "As on Si's site", "site": ["Si", "3a", 0, 0, 0.4584]}, "method": {"name": "HSE06 supercell at one k-point, with the atoms held where r²SCAN left them after a search in PBEsol, and corrected for its size", "program": "VASP 6.6.1, with our DFT code for the band gap and the permittivities, and pydefect 0.10.1 for the correction"}, "notes": ["Only the nearest neighbours are listed, so longer bonds may be left out.", "The remaining notes are on the crystal's structure and ground state.", "The gap in r²SCAN is typically 20 to 30% too narrow, by our tests."], "caution": "Some of these results are doubtful; see the notes after them.", "values": {"host_band_gap_eV": 2.61, "stable_charges": [1, 0], "transition_levels": [{"charges": "+1/0", "above_valence_band_eV": 2.54, "below_conduction_band_eV": 0.07, "kind": "shallow donor"}]}, "measured": ["Measured on SiC (4H, P63mc): defect level below the conduction band 127 meV (for As, donor, cubic site).", "Measured on SiC (4H, P63mc): defect level below the conduction band 66.8 meV (for As, donor, hexagonal site).", "Measured on SiC (4H, P63mc): defect level below the conduction band 0.067 eV (for As, donor, hexagonal site, Hall effect).", "Measured on SiC (4H, P63mc): defect level below the conduction band 127 meV, or 0.127 eV (for As, donor, cubic site)."], "structure": {"cell": {"a": 3.079, "c": 60.41}, "sites": [["Si", "3a", 0, 0, 0], ["Si", "3a", 0, 0, 0.0834], ["Si", "3a", 0, 0, 0.2083], ["Si", "3a", 0, 0, 0.2917], ["Si", "3a", 0, 0, 0.4584], ["Si", "3a", 0, 0, 0.5833], ["Si", "3a", 0, 0, 0.7084], ["Si", "3a", 0, 0, 0.8333], ["C", "3a", 0, 0, 0.0312], ["C", "3a", 0, 0, 0.1146], ["C", "3a", 0, 0, 0.2395], ["C", "3a", 0, 0, 0.3229], ["C", "3a", 0, 0, 0.4896], ["C", "3a", 0, 0, 0.6147], ["C", "3a", 0, 0, 0.7397], ["C", "3a", 0, 0, 0.8646]], "relaxed_in": "r²SCAN", "starting_structure": "a measured one from the Crystallography Open Database"}, "ground_state": {"method": "r²SCAN", "program": "our DFT code", "energy_above_hull_meV_per_atom": 0, "magnetic_order": "none"}, "notes_on_the_results": {"notes": ["Charges from +1 to −1 were calculated, in a supercell of 144 atoms whose images lie 9.2 Å apart. There, at one mean-value k-point, away from Γ, VASP relaxed twelve defect structures with PBEsol, and then, with r²SCAN, the best at each charge that the defect held. A relaxation stops, often at its first step in the second functional, once it is predicted to gain under 4 meV more in the first or 8 meV in the second, and that gain is counted. One that runs out of steps may have up to 50 meV left. The size correction (after Kumagai and Oba) uses a static permittivity of 9.8 to 10.1 by axis. Of three sites it is on the one that is lowest at a charge of +1, by 0.04 and 0.04 eV in PBEsol. Its other charges were started only there, and on another site its levels may differ. Of the eight sites that Si has, only three were calculated.", "VASP then ran HSE06 on two of the defect's structures and on the perfect cell, with the atoms held. Those are the states that were stable in r²SCAN or might become so, and the hybrid hasn't tested any other charge. The valence-band top is the perfect cell's highest level, moved by r²SCAN's step from its k-point to the true top, and the gap of 2.6 eV is HSE06's by our DFT code.", "As the Fermi level rises through the gap, the defect's charge goes from +1 to 0. (+1/0) is shallow: no deeper state of its electron was found, and a hydrogen-like model with a calculated band mass of 0.47 free-electron masses binds it by roughly 0.065 eV. No negative state was found to be stable in the gap.", "Counting from the valence-band top, the study from r²SCAN's energies, in the same gap, has (+1/0) shallow, about 0.065 eV from the conduction-band bottom by a hydrogen-like model.", "At a charge of +1, it has 4 C at 1.93 Å, where Si had 4 C at 1.89 Å.", "At a charge of −1 the extra electrons spread widely from each of the search's usual starting structures that settled in PBEsol, whose conduction band lies too low. So four distorted starting structures were relaxed again at a k-point where that band lies 0.54 eV higher. None gave a settled structure with those electrons localised in the gap. A DX centre isn't ruled out.", "A shallow level's depth isn't the hybrid's own, since the model takes its mass and permittivity from the study in r²SCAN. HSE06 often makes so wide a gap too narrow, by a few tenths of an eV or, in the widest, by over 2 eV, so levels may lie further from one edge or both than is given, and one just inside the true gap may be missed."], "on_the_method": {"known_error": "Twenty donors' levels were 0.13 eV from measured ones on average, but the eight deeper than 0.1 eV were 0.3 off and the worst 1.2."}}, "run_times": {"this_property": ["Our DFT code, r²SCAN single point (16 atoms, 64 k-points): 6 s on 4 vCPUs (Intel Xeon 6975P-C).", "Our DFT code, HSE06 single point with band energies (16 atoms, 64 k-points, bands at 1 k-point): 32 s on 16 vCPUs (Intel Xeon).", "Our DFT code, r²SCAN single point with band energies (16 atoms, 121 k-points, bands at 4 k-points): 5 s on 4 vCPUs (AMD EPYC 9R45).", "Our DFT code, r²SCAN DFPT Γ-point phonons, permittivity and Born charges with their ground state (16 atoms, 64 k-points, further k-points of its own for the field's response): 25 s on 16 vCPUs (AMD EPYC).", "pydefect, finite-size charge corrections, 12 runs: 2 to 3 s each on 4 vCPUs (AMD EPYC), summing to 28 s.", "Its runs, timed or not, include those on the perfect crystal, and the semilocal search for the defect's structures."]}}